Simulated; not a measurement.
{"formula": "Ca2SiB2O7", "space_group": "P-42_1m", "property": "surface energy and band edges", "of": {"face": "(1 0 0)", "termination": "O, with Ca at 0.11 Å beneath it as cut"}, "method": {"name": "r²SCAN on a slab, with HSE06 for the band edges that are marked so", "program": "dft", "known_error": "In our tests on ten faces, ionisation energies were on average 0.4 eV off in HSE06 and 0.8 in r²SCAN, and up to 1.1 and 1.7 too low (MgO), and seven faces' affinities 0.3 and 0.4 eV off on average, and up to 0.9 and 1.2; the surface energy is untested."}, "notes": ["The band edges are the crystal's own, and leave out the face's states in the gap.", "The cut breaks 17.6 Ca–O (2.33 to 2.58 Å) and 5.9 B–O (1.58 Å) bonds per nm², for the two new faces together.", "The slab is bare and stoichiometric. A learned potential (PET-OMat) chose its cut and starting positions, from which r²SCAN relaxed it, with its middle held. A reconstruction may have been missed.", "The remaining notes are on the crystal's structure and ground state.", "The gap in r²SCAN is typically 20 to 30% too narrow, by our tests."], "caution": "Some of these results are doubtful; see the notes after them.", "structure": {"cell": {"a": 7.103, "c": 4.806}, "sites": [["Ca", "4e", 0.1604, 0.6604, 0.4895], ["Si", "2a", 0, 0, 0], ["B", "4e", 0.3671, 0.8671, 0.0381], ["O", "2c", 0, 0.5, 0.8413], ["O", "4e", 0.3559, 0.8559, 0.7513], ["O", "8f", 0.0788, 0.1763, 0.813]], "relaxed_in": "r²SCAN", "starting_structure": "a measured one from the Crystallography Open Database", "slab": {"atoms": 72, "thickness_A": 21.3, "surface_cell": {"a": 4.81, "b": 7.1, "gamma": 90.0}}}, "values": {"surface_energy_J_per_m2": 0.96, "ionisation_energy_eV": 6.34, "electron_affinity_eV": -0.26, "ionisation_energy_hse06_eV": 7.13, "electron_affinity_hse06_eV": -0.59, "gap_at_face_eV": 5.51, "empty_surface_states_below_conduction_bottom_eV": 1.1, "tensile_surface_stress_averaged_over_directions_N_per_m": -0.4, "outer_atoms_move_out_from_slab_middle_A": {"O": -0.04}}, "ground_state": {"method": "r²SCAN", "program": "dft", "energy_above_hull_meV_per_atom": 0, "magnetic_order": "none"}, "notes_on_the_results": {"notes": ["The lowest of the face's empty states lies only 0.84 eV under the vacuum level, and so may reach well outside the face.", "The gap is wider than any in our tests, so the band edges may be off by more than in those."]}, "run_times": {"this_property": ["The learned potential PET-OMat, first guess at the structure, which DFT may not use (24 atoms): 12 s on 4 vCPUs (AMD EPYC).", "The learned potential PET-OMat, screening and relaxations of candidate slabs, 4 runs (at most 128 atoms): from 2.2 min (1 face) to 14 min (12 faces) on 16 vCPUs, summing to 22 min.", "r²SCAN relaxation in a fixed cell, 6 runs (cell with vacuum): from 28 s (48 atoms, 12 k-points, 7 steps) to 2.0 min (144 atoms, 6 k-points, 7 steps) on 16 vCPUs (AMD EPYC), summing to 6.3 min.", "r²SCAN single point, 6 runs: from 17 s (24 atoms, 63 k-points) to 81 s (96 atoms, 6 k-points, cell with vacuum) on 4 vCPUs, summing to 3.9 min.", "r²SCAN single point, 11 runs: from 19 s (48 atoms, 15 k-points, cell with vacuum) to 5.3 min (120 atoms, 49 k-points, cell with vacuum) on 16 vCPUs (AMD EPYC), summing to 17 min.", "r²SCAN single point with band energies, 3 runs (cell with vacuum): from 71 s (72 atoms, 15 k-points, bands at 22 k-points) to 3.6 min (144 atoms, 6 k-points, bands at 14 k-points) on 16 vCPUs (AMD EPYC), summing to 6.9 min.", "r²SCAN single point with band energies, 2 runs (24 atoms, bands at 1 k-point): 12 s (36 k-points) and 13 s (45 k-points) on 4 vCPUs (AMD EPYC).", "HSE06 single point with band energies (24 atoms, 36 k-points, bands at 1 k-point): 25 s on 16 vCPUs (AMD EPYC).", "HSE06 single point (96 atoms, 4 k-points, cell with vacuum): 34 min on 32 vCPUs (AMD EPYC).", "HSE06 single point (48 atoms, 6 k-points, cell with vacuum): 4.8 min on 16 vCPUs (AMD EPYC).", "Together these used 34 vCPU-hours.", "These runs were for 5 cuts of its faces together."]}}